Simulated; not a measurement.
{"film": "amorphous CaMgSi₂O₆", "guest": "V", "method": "Plane-wave PAW DFT in our DFT code, at Γ, in fixed periodic cells with one added atom of the guest. Many starts were proposed by a learned potential, and r²SCAN found every structure here, with a cutoff of 330 eV, coarse grids and a held total spin. Energies are single points at those structures, with a free spin and the program's search for lower electronic states, in r²SCAN, r²SCAN+rVV10 and PBEsol at 570 eV, and in HSE06 and DD-PBE0 at 510 eV. (The cutoffs are smooth, and the program's warnings quote their upper ends, 10% higher.) Another method may prefer another site, spin or path than r²SCAN's. DD-PBE0 is PBE0 with 1/ε∞ of exact exchange, here 0.38. A full shell with a wide gap was tested for a magnetic state only in r²SCAN. There is no spin–orbit coupling, and no thermal or zero-point term. A cell's highest filled and lowest empty Kohn–Sham levels are given where they lie at the guest, shifted for its images, which can put them outside the gap.", "cells": "The film is modelled by 6 periodic cells, with no surface, which were chosen from 8 for a low energy, a wide gap and few dangling bonds. First the learned potential PET-MAD-S 1.6 quenched them from the melt at a median rate of about 70 K/ps, with springs to keep hot anions from pairing. r²SCAN, in an earlier build of our DFT code, then aged each by keeping whichever of over 100 local disturbances lowered it, and r²SCAN+rVV10 relaxed it to zero stress. This record uses 2 of them.", "check_against_measurements": "We found no measured energy of solution or charge level to check these against. Ten ions' bonds in silica, two silicate glasses and As₂Se₃ were a mean of 3.7% from those in X-ray absorption, and mostly too long, which missed our mark of 3%. The measured ions have compensating charges nearby, which these lack, and six are in a glass of another composition.", "known_errors": "Cells scatter by a median 0.14 eV, and in 10 trials another seed's first search moved the stablest energy by a mean of 0.15 eV (each about 6% of a typical one), and at worst by 0.65 eV. In cells four times as large, 9 energies at charge +1 moved by a mean of 0.02 eV (about 1%), 16 at +2 by 0.10 eV (2%), and 10 at higher charges by 0.25 eV (5%), and at worst by 0.53 eV. About a tenth of charged sites have a potential that is centred away from the guest, and can be further off. VASP's r²SCAN, at the same structures, differed from 21 energies of solution by a mean of 0.04 eV (1.5%). A search twice as hard found a site over 0.1 eV lower for 16 of 81 charges, and ended that much higher for 3. Real films have rarer and deeper sites, and other defects, than a few small cells do, and their density may differ.", "film_alone": {"atoms_in_a_cell": {"Ca": 11, "Mg": 11, "O": 66, "Si": 22}, "density_g_per_cm3": 2.88, "r²SCAN_permittivity_at_Γ_as_a_median_of_three_cells": {"static": 7.91, "optical": 2.63}, "gap_at_Γ_eV": {"r²SCAN": 4.8, "r²SCAN+rVV10": 4.7, "PBEsol": 4.13, "HSE06": 5.9, "DD-PBE0": 7.95}}, "definitions": "An energy of solution is that of moving one atom from its own crystal (bcc V, relaxed in each semilocal method on a dense mesh), or from the vacuum, to the lowest site found in a cell. Any electrons go to or from the middle of that method's gap. A real contact sets another Fermi level, and each eV higher adds the charge × 1 eV, so a negative energy needn't mean that the metal dissolves. A charge is the whole cell's, and needn't be the guest's oxidation state. Its images are corrected by Kumagai and Oba's scheme. Charges from 0 to +4 were tried. A learned potential relaxed over 100 starts in a cell, in its voids and its bonds, and at each charge r²SCAN relaxed the lowest few and some others. In cell 1 r²SCAN also started from low sites found there for Cr, Sn and Ti. In cell 2 r²SCAN also started from low sites found there for Pt, Zr and Ta. The guest replaces no atom, so a slow reaction with the film could end lower. A charge has values only if r²SCAN leaves no loose electron, hole or spin in the film in at least half of the cells, though the film's own bonds may take up or give a pair of electrons. A level under 0 or over the gap lies in a band. Two of the film's atoms count as bonded up to 0.33 Å over their covalent radii's sum, unless both are Si, Ge, B or P and they share two or more N, O or C neighbours. A bond is listed as broken or made only if their distance also changes by over 0.5 Å, and a metal's contacts with metals, Si or Ge aren't listed.", "stablest_charge_at_mid-gap": {"r²SCAN": "+2", "r²SCAN+rVV10": "+2", "PBEsol": "+3", "HSE06": "+3", "DD-PBE0": "+3"}, "its_mean_energy_of_solution_eV": {"from_its_crystal": {"r²SCAN": -1.24, "r²SCAN+rVV10": -1.41}, "from_the_free_atom": {"r²SCAN": -5.89, "r²SCAN+rVV10": -6.32, "PBEsol": -6.31, "HSE06": -6.21, "DD-PBE0": -6.92}}, "references'_moments_μB": {"the_free_atom": 5.0}, "mean_charge_levels_over_the_valence_edge_eV": {"r²SCAN": {"+4/+3": 0.36, "+3/+2": 2.3, "+2/0": 3.39}, "r²SCAN+rVV10": {"+4/+3": 0.37, "+3/+2": 2.28, "+2/0": 3.37}, "PBEsol": {"+4/+3": 0.6, "+3/+2": 2.29, "+2/+1": 2.82, "+1/0": 3.12}, "HSE06": {"+4/+3": 0.77, "+3/+2": 3.09, "+2/0": 4.28}, "DD-PBE0": {"+4/+3": 1.54, "+3/+2": 4.24, "+2/0": 5.56}}, "methods_agree_on": {"the_stablest_charge": false, "the_sign_from_its_crystal": true, "the_sign_from_the_free_atom": true}, "by_charge": {"0": {"mean_from_its_crystal_eV": {"r²SCAN": 0.74, "r²SCAN+rVV10": 0.63, "PBEsol": 1.71}, "mean_from_the_free_atom_eV": {"r²SCAN": -3.91, "r²SCAN+rVV10": -4.28, "PBEsol": -4.27, "HSE06": -3.42, "DD-PBE0": -3.5}, "r²SCAN_lowest_sites": {"cell 1": {"from_its_crystal_eV": 1.43, "film's_bonds_changed": {"broken": {"Ca–O": 7, "Mg–O": 1, "Si–O": 1}, "made": {"Ca–O": 4, "Mg–O": 3}}, "guest's_Bader_charge_e": 1.39, "cell's_moment_μB": 3.0, "guest's_Hirshfeld_moment_μB": 2.62, "highest_filled_level": {"over_the_film's_valence_edge_eV": 3.35, "share_on_the_guest": 0.67}, "atoms_within_3.6_Å_of_the_guest_xyz": "O 2.13 -0.14 0.15; O 0.48 0.72 1.98; O 0.28 2.05 -0.62; O -0.63 -1.80 1.09; O -2.06 0.61 0.58; Si 2.00 0.10 1.79; Si -0.17 -2.72 -0.23; Mg -1.60 -0.60 2.27; Ca -1.05 2.47 1.78; O -2.71 -0.10 -1.94; Si -3.20 0.71 -0.59; O -0.41 -0.31 -3.32; Mg 2.73 -2.07 0.45; Ca 0.51 1.75 -2.93; O 2.10 -1.42 2.39; Si 1.49 3.12 -0.58"}, "cell 2": {"film's_bonds_changed": {"broken": {"Ca–O": 17, "Mg–O": 15, "Si–O": 10}, "made": {"Ca–O": 19, "Mg–O": 21, "Si–O": 7, "Si–Si": 1}}, "neighbours_Å": "O 2.04, O 2.06, O 2.06, O 2.13, O 2.15, O 2.44", "guest's_Bader_charge_e": 1.54, "cell's_moment_μB": 3.0, "guest's_Hirshfeld_moment_μB": 2.6, "highest_filled_level": {"over_the_film's_valence_edge_eV": 3.89, "share_on_the_guest": 0.83}}}}, "+1": {"mean_from_its_crystal_eV": {"r²SCAN": -0.14, "r²SCAN+rVV10": -0.3, "PBEsol": 0.65}, "mean_from_the_free_atom_eV": {"r²SCAN": -4.79, "r²SCAN+rVV10": -5.21, "PBEsol": -5.33, "HSE06": -4.49, "DD-PBE0": -4.69}, "r²SCAN_lowest_sites": {"cell 1": {"from_its_crystal_eV": 0.65, "charge_correction_in_that_eV": 0.25, "film's_bonds_changed": {"broken": {"Ca–O": 6, "Mg–O": 1, "Si–O": 1}, "made": {"Ca–O": 5, "Mg–O": 3}}, "neighbours_Å": "O 2.08, O 2.08, O 2.11, O 2.15, O 2.20", "guest's_Bader_charge_e": 1.6, "cell's_moment_μB": 2.0, "guest's_Hirshfeld_moment_μB": 2.27, "highest_filled_level": {"over_the_film's_valence_edge_eV": 1.97, "share_on_the_guest": 0.77}, "lowest_empty_level": {"over_the_film's_valence_edge_eV": 3.23, "share_on_the_guest": 0.42}}, "cell 2": {"charge_correction_in_that_eV": 0.22, "film's_bonds_changed": {"broken": {"Ca–O": 16, "Mg–O": 15, "Si–O": 10}, "made": {"Ca–O": 19, "Mg–O": 20, "Si–O": 7, "Si–Si": 1}}, "neighbours_Å": "O 1.91, O 1.94, O 2.00, O 2.00, O 2.04, O 2.26", "guest's_Bader_charge_e": 1.99, "cell's_moment_μB": 2.0, "guest's_Hirshfeld_moment_μB": 1.78, "highest_filled_level": {"over_the_film's_valence_edge_eV": 1.74, "share_on_the_guest": 0.78}, "lowest_empty_level": {"over_the_film's_valence_edge_eV": 2.96, "share_on_the_guest": 0.78}}}}, "+2": {"mean_from_its_crystal_eV": {"r²SCAN": -1.24, "r²SCAN+rVV10": -1.41, "PBEsol": -0.11}, "mean_from_the_free_atom_eV": {"r²SCAN": -5.89, "r²SCAN+rVV10": -6.32, "PBEsol": -6.08, "HSE06": -6.07, "DD-PBE0": -6.66}, "r²SCAN_lowest_sites": {"cell 1": {"from_its_crystal_eV": -1.29, "charge_correction_in_that_eV": 0.65, "film's_bonds_changed": {"broken": {"Ca–O": 7, "Mg–O": 1}, "made": {"Ca–O": 4, "Mg–O": 2}}, "neighbours_Å": "O 2.10, O 2.14, O 2.17, O 2.20, O 2.27, O 2.30", "guest's_Bader_charge_e": 1.52, "cell's_moment_μB": 3.0, "guest's_Hirshfeld_moment_μB": 2.62, "highest_filled_level": {"over_the_film's_valence_edge_eV": 2.59, "share_on_the_guest": 0.83}, "atoms_within_3.6_Å_of_the_guest_xyz": "O -0.80 -1.85 0.59; O 0.66 2.04 -0.11; O 2.06 -0.57 0.37; O 0.36 0.28 2.15; O -0.32 -0.30 -2.23; O -2.10 0.56 0.75; Si 1.89 -0.31 1.99; Mg -1.46 -0.73 2.36; Ca -0.97 2.24 1.87; Ca 0.67 1.94 -2.50; Si -1.80 -0.93 -2.61; O -2.93 -0.25 -1.66; Si -3.35 0.56 -0.31; Ca 1.61 -1.72 -2.50; Si -0.67 -3.43 0.65"}, "cell 2": {"charge_correction_in_that_eV": 0.36, "film's_bonds_changed": {"broken": {"Ca–O": 13, "Mg–O": 7, "Si–O": 4}, "made": {"Ca–O": 15, "Mg–O": 13, "Si–O": 3}}, "guest's_Bader_charge_e": 1.52, "cell's_moment_μB": 3.0, "guest's_Hirshfeld_moment_μB": 2.67, "highest_filled_level": {"over_the_film's_valence_edge_eV": 2.51, "share_on_the_guest": 0.85}}}}, "+3": {"mean_from_its_crystal_eV": {"r²SCAN+rVV10": -1.34}, "mean_from_the_free_atom_eV": {"r²SCAN": -5.79, "r²SCAN+rVV10": -6.25, "PBEsol": -6.31, "HSE06": -6.21, "DD-PBE0": -6.92}, "r²SCAN_lowest_sites": {"cell 1": {"from_its_crystal_eV": -1.38, "charge_correction_in_that_eV": 1.41, "film's_bonds_changed": {"broken": {"Ca–O": 10, "Mg–O": 3}, "made": {"Ca–O": 9, "Mg–O": 1}}, "neighbours_Å": "O 1.95, O 1.96, O 2.07, O 2.07, O 2.11, O 2.17", "guest's_Bader_charge_e": 1.95, "cell's_moment_μB": 2.0, "guest's_Hirshfeld_moment_μB": 1.81, "highest_filled_level": {"over_the_film's_valence_edge_eV": 0.83, "share_on_the_guest": 0.79}, "lowest_empty_level": {"over_the_film's_valence_edge_eV": 2.22, "share_on_the_guest": 0.79}, "atoms_within_3.6_Å_of_the_guest_xyz": "O -0.16 -0.32 -1.92; O -0.79 -1.73 0.50; O 0.44 0.22 2.01; O 0.63 1.97 0.02; O 1.96 -0.76 0.18; O -1.93 0.69 0.72; Si 2.01 -0.27 1.78; Mg -1.40 -0.74 2.40; Si -1.60 -0.92 -2.50; O -2.80 -0.30 -1.59; Ca -0.93 2.28 2.12; Si -3.19 0.62 -0.33; Ca 2.13 -1.16 -2.20; Si -0.51 -3.32 0.65; Mg -0.56 3.27 -1.17; Si 1.94 2.99 -0.05"}, "cell 2": {"charge_correction_in_that_eV": 1.16, "film's_bonds_changed": {"broken": {"Ca–O": 13, "Mg–O": 7, "Si–O": 4}, "made": {"Ca–O": 13, "Mg–O": 12, "Si–O": 3}}, "neighbours_Å": "O 1.92, O 2.04, O 2.04, O 2.15, O 2.20, O 2.32", "guest's_Bader_charge_e": 1.96, "cell's_moment_μB": 2.0, "guest's_Hirshfeld_moment_μB": 1.84, "highest_filled_level": {"over_the_film's_valence_edge_eV": 0.49, "share_on_the_guest": 0.78}, "lowest_empty_level": {"over_the_film's_valence_edge_eV": 1.76, "share_on_the_guest": 0.81}}}}}, "doubts": ["The cells are too small for a higher charge, which may be stabler."], "run_times": ["the guest's starting places, by geometry alone, 2 runs: 11 to 13 s each on 4 vCPUs (AMD EPYC 9755).", "relaxations with a learned potential, and not DFT, 20 runs (111 atoms): 6 to 52 s each on one shared H100.", "relaxations at each charge, in r²SCAN at the searches' cutoff, in our DFT code, 2 runs (111 atoms): 216 to 235 s each on one H100.", "relaxations at each charge, in r²SCAN at the searches' cutoff, in our DFT code, 11 runs (111 atoms): 408 to 1,668 s each on 4 vCPUs (AMD EPYC 9755).", "relaxations of the film with the guest taken out, in r²SCAN at the searches' cutoff, in our DFT code, 8 runs (110 atoms): 178 to 1,056 s each on 4 vCPUs (AMD EPYC 9755).", "single points in r²SCAN, with the search for lower states, in our DFT code, 8 runs (110 atoms): 77 to 334 s each on 8 vCPUs (AMD EPYC 9755).", "single points in r²SCAN, then r²SCAN+rVV10, then PBEsol, with the search for lower states, in our DFT code, 12 runs (110 to 111 atoms): 50 to 634 s each on 8 vCPUs (AMD EPYC, AMD EPYC 9755, Intel Xeon).", "single points in HSE06, then DD-PBE0, with the search for lower states, in our DFT code, 2 runs (110 atoms): 20 to 23 s each on one H200.", "single points in HSE06, then DD-PBE0, with the search for lower states, in our DFT code, 10 runs (111 atoms): 29 to 63 s each on one H100.", "the free atom in r²SCAN, in our DFT code (1 atoms): 92 s on 8 vCPUs (AMD EPYC).", "the free atom in r²SCAN+rVV10, in our DFT code (1 atoms): 97 s on 8 vCPUs (AMD EPYC).", "the free atom in PBEsol, in our DFT code (1 atoms): 85 s on 8 vCPUs (AMD EPYC).", "the free atom in HSE06, in our DFT code (1 atoms): 114 s on 8 vCPUs (AMD EPYC).", "the free atom in DD-PBE0, in our DFT code (1 atoms): 508 s on 8 vCPUs (AMD EPYC 9755).", "the guest's own crystal, relaxed in r²SCAN, in our DFT code (1 atoms): 15 s on 8 vCPUs (AMD EPYC).", "the guest's own crystal, relaxed in r²SCAN+rVV10, in our DFT code (1 atoms): 14 s on 8 vCPUs (AMD EPYC).", "the guest's own crystal, relaxed in PBEsol, in our DFT code (1 atoms): 9 s on 8 vCPUs (AMD EPYC)."]}